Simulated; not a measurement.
{"formula": "VPO4", "space_group": "Cc", "property": "Bader charges", "method": {"name": "r²SCAN+U (U = 1 eV on V), with Bader's analysis of the density", "program": "our DFT code", "known_error": "In our tests on over 100 crystals, our DFT code's and VASP's mean charges of an element differed by 0.01 e in the median, and by about 0.3 e at most, in perchlorates, where our DFT code's match a calculation with all the electrons."}, "notes": ["Sites are numbered by element in the order of the structure's list, and are given only where an element's atoms differ by 0.05 e or more.", "A Bader charge is not an oxidation state: in a salt it's usually smaller, and in an alloy it also counts how the atoms share the space.", "Our own script averages the atoms' charges, and gives any maximum of the density on a bond between two like atoms of a non-metal or metalloid to those atoms.", "The remaining notes are on the crystal's structure and ground state.", "In our tests on oxides, the gap in r²SCAN with a U missed measured ones by 0.5 eV on average, and was about as often too wide as too narrow.", "r²SCAN+U can choose the wrong magnetic order, or give one to a crystal that really has none."], "caution": "The crystal's structure or ground state is in some doubt; see the notes after the results.", "structure": {"cell": {"a": 5.738, "b": 9.112, "c": 5.296, "beta": 120.46}, "sites": [["V", "4a", 0, 0.1176, 0], ["P", "4a", 0.0298, 0.3713, 0.5277], ["O", "4a", 0.1077, 0.2836, 0.3316], ["O", "4a", 0.2672, 0.0371, 0.8672], ["O", "4a", 0.2875, 0.4702, 0.6767], ["O", "4a", 0.502, 0.2178, 0.2503]], "relaxed_in": "r²SCAN+U (U = 1 eV on V)", "starting_structure": "a calculated one from the Alexandria database"}, "values": {"mean_charges_e": {"V": 2.06, "P": 3.88, "O": -1.49}, "charges_of_unlike_sites_e": {"O1": -1.48, "O2": -1.48, "O3": -1.46, "O4": -1.52}, "mean_basin_volumes_Å3": {"V": 8.0, "P": 2.7, "O": 12.3}}, "ground_state": {"method": "r²SCAN+U", "program": "our DFT code", "energy_above_hull_meV_per_atom": 94, "magnetic_order": "ferromagnetic", "kind_of_order_is_decided_in_this_method": false}, "notes_on_the_results": {"notes": ["The remaining notes are on the crystal's structure and ground state.", "The crystal lies 94 meV per atom above another structure of this formula, a measured one (COD 8103857) in space group Cmcm.", "The magnetic order is undecided, since the lowest states are too close to rank with confidence.", "The gap depends on the order: in r²SCAN+U and on the same k-points, another state, with opposed spins and no net moment, has a gap that is 0.37 eV wider."]}, "run_times": {"this_property": ["Our DFT code, r²SCAN+U single point with Bader charges (12 atoms, 336 k-points, spin-polarised): 19 s on 16 vCPUs (AMD EPYC)."]}}